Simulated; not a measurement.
{"formula": "Pd3AgZn4", "space_group": "Pmmm", "property": "Bader charges", "method": {"name": "r²SCAN, with Bader's analysis of the density", "program": "our DFT code", "known_error": "In our tests on over 100 crystals, our DFT code's and VASP's mean charges of an element differed by 0.01 e in the median, and by about 0.3 e at most, in perchlorates, where our DFT code's match a calculation with all the electrons."}, "notes": ["Sites are numbered by element in the order of the structure's list, and are given only where an element's atoms differ by 0.05 e or more.", "A Bader charge is not an oxidation state: in a salt it's usually smaller, and in an alloy it also counts how the atoms share the space.", "Our own script averages the atoms' charges, and gives any maximum of the density on a bond between two like atoms of a non-metal or metalloid to those atoms.", "Electrons between the atoms, as in an electride, count as an atom's unless the density has a maximum there."], "values": {"mean_charges_e": {"Pd": -0.5, "Ag": -0.24, "Zn": 0.44}, "charges_of_unlike_sites_e": {"Zn1": 0.48, "Zn2": 0.4, "Zn3": 0.44}, "mean_basin_volumes_Å3": {"Pd": 17.1, "Ag": 16.8, "Zn": 11.6}}, "structure": {"cell": {"a": 2.935, "b": 4.409, "c": 8.842}, "sites": [["Pd", "1a", 0, 0, 0], ["Pd", "2r", 0, 0.5, 0.2498], ["Ag", "1c", 0, 0, 0.5], ["Zn", "1f", 0.5, 0.5, 0], ["Zn", "1h", 0.5, 0.5, 0.5], ["Zn", "2s", 0.5, 0, 0.2421]], "relaxed_in": "r²SCAN", "starting_structure": "a calculated one from the Alexandria database"}, "ground_state": {"method": "r²SCAN", "program": "our DFT code", "energy_above_hull_meV_per_atom": 27, "magnetic_order": "none"}, "run_times": {"this_property": ["Our DFT code, r²SCAN single point with Bader charges (8 atoms, 768 k-points): 61 s on 4 vCPUs (Intel Xeon)."]}}